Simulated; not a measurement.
{"property": "capture of carriers at a defect's level", "host": "α-quartz SiO₂", "formula": "SiO2", "space_group": "P3_221", "defect": "As on a site of Si next to C on a site of O", "symbol": "As_Si–C_O", "level": "(+2/+1)", "series": ["Capture at the levels of As_Si–C_O in α-quartz SiO₂", "Capture at the (+2/+1) level of As_Si in α-quartz SiO₂, alone and with a neighbouring defect", "Capture at the (+2/+1) level of C_O in α-quartz SiO₂, alone and with a neighbouring defect"], "method": "Every value is calculated by DFT, and not measured, in our plane-wave PAW DFT code. Each is under its method's name: the screened hybrid HSE06; DD-r²SCAN, which is r²SCAN with a share of 1/ε∞ = 0.417 of unscreened exact exchange; the middle-range hybrid HISS; or plain r²SCAN, whose gap is too narrow. The cell has 144 sites, on r²SCAN's lattice, with one mean-value k-point and smooth cutoffs centred on 510 eV (HSE06 and HISS) and 540 eV (DD-r²SCAN and r²SCAN). Each charge's start came from a search of many sites, shapes and spins in r²SCAN and HSE06, on an earlier build. HSE06 relaxed those starts. To find two states that a downhill path joins, one charge's structure is then given the other charge and relaxed. Each method relaxed both states at those spins, and followed each along the line through the minima, with closed shells kept unpolarised. Lower electronic states were searched for at both minima's structures, and not at the other points. The points take a looser SCF tolerance than the default, which moved a test's energy by under 0.2 meV. Where the carrier leaves its orbital on the defect, the difference of the two curves is extended as a straight line. Levels have Kumagai and Oba's correction (Phys. Rev. B 89, 195205), and count from that method's own band edges. The ions beyond the cell are added, as a second vibration that a point charge displaces, to the relaxation energies, Huang–Rhys factors, light, barriers and cross-sections. Cross-sections follow Alkauskas, Yan and Van de Walle (Phys. Rev. B 90, 075202), on each method's anharmonic curves. All take HSE06's electron–phonon coupling with the bands within 26 meV of the edge, uncorrected for the cell's charge, and a point charge's Sommerfeld factor at HSE06's harmonic mean mass. That analysis is by our own code. There is no spin–orbit coupling, dispersion term, vibrational entropy or narrowing of the gap by vibrations.", "lab_check": {"result": "This kind missed most of the marks that were set before it was compared with measurements. Only its levels passed. The figures are HSE06's, mostly for Si, Ge and GaN, and no gate oxide or silicon nitride was checked.", "levels": "Passed in HSE06 and DD-r²SCAN, and missed in the other two. 55 of 57 were found, and missed by 0.13 eV on average (10% of the gap), and by up to 0.67. DD-r²SCAN's missed by 0.13, HISS's by 0.18 and r²SCAN's by 0.28. Differences within a host missed by 0.14 eV, which is 90% of their mean size, though those over 0.2 eV had the right sign in 93% of pairs. The only three in oxides (Ga₂O₃ and ZnO) were all about 0.4 eV too shallow (34 to 71% of their depth). HSE06's gaps of GaN and AlN are 8% too narrow, and the other hybrids' 5 to 16% too wide. Oxides' gaps may be further off.", "relaxation_energies": "Missed. 20 were too large by 0.17 eV on average (53% of the measured mean), as an offset and not a factor, and the other hybrids' were larger still. In GaN about 0.07 eV of that comes from how the measured ones are defined. Changes within a host were good to 28%, and those over 0.1 eV had the right sign in 96% of pairs. Ten phonon energies were 37% too low, largely as they leave out the ions beyond the cell.", "light": "Missed. All 16 energies were too low, by 0.45 eV on average (17%; DD-r²SCAN's missed by 12% and HISS's by 11%) and by up to 1.3 in ZnO, though changes over 0.2 eV within a host all had the right sign. Ten widths in GaN were within 11% on average, but their order was unreliable.", "cross_sections": "Missed badly. 30 of 44 got a value. The 16 that release under three times their relaxation energy were off by a median factor of 10, and by up to 10⁵. The other 14 were off by a median factor of about 6,000, and by up to 10¹⁰ or more, nearly all too low, as were all 7 at attractive centres.", "barriers": "Missed. The cross-sections' own had a value for only 11, which missed by 0.02 eV on average, or as much as their size. Of the 16 classical barriers on the curves, 8 were under 0.1 eV, and the rest were 0.12 to 2.3 eV. So a high barrier or a small cross-section here doesn't show that the real capture is slow."}, "known_error": "A random sample, of 69 levels of 25 defects, was repeated in HSE06 in a cell about twice as large, at one k-point. In gaps over 2 eV the levels moved by 0.3% of the gap on average, the relaxation energies by 1.5% of their mean and the barriers by 5% of theirs. In narrower gaps those were 1.3%, 7% and 27%, the last mostly in a few cases. Cross-sections typically moved under twofold, but at worst by over 10⁵ (in Ge). By the later, fuller set of those repeats, about one in nine distances between the minima, and one in seven Huang–Rhys factors, moved by 10% or more. Searching 26 crossings in all coordinates changed their barriers by about 20% of their mean, and lowered 5 by over 0.1 eV. In a small cell, VASP's HSE06 repeated 172 sums of the two relaxation energies to 0.3% of their mean in the wider gaps, and to 0.5% in the narrower. In one more it ended in another electronic state, and was 55% higher. A barrier that rests on an extended curve is rough. Searching 61 defects again, with three times the random moves, found a lower state at 7 of their 183 stable charges (4%).", "definitions": "Q is the mass-weighted distance along the straight line from the higher charge's minimum (x = 0) to the lower's (x = 1). A charge's relaxation energy is its energy at the other's structure above its own minimum. Its phonon energy is from the cell's curvature along Q about that minimum, and its Huang–Rhys factor counts the phonons in its relaxation. A barrier on the curves is the least classical energy at which the two states meet, with the carrier at its band's edge. Tunnelling or a crossing off the line can make a real activation energy far lower, and a repulsive centre's field adds to it. Marcus's is (released − λ)²/4λ, for the mean relaxation energy λ, where the two are within twofold. A capture is inverted if it releases more than the final charge's relaxation energy. Light's energies are vertical ones, between the level and that band's edge. They're given where they lie in the gap and both charges keep the carrier on the defect, and don't show that it glows. A width is at half height, for a Gaussian. It takes one vibration along the line for all those in the cell, and so is narrower than they would give wherever soft and stiff ones both take part. A cross-section is for direct capture by many phonons alone, into one final structure, and is the coefficient over √(3kT/m), with the density-of-states mass. It leaves out capture through excited or hydrogen-like states, other vibrations, Auger capture and light, so a real one can be far larger. The carrier is taken to be in its band, though many oxides trap holes by themselves. A host's atom between the sites, with an empty site beside it, has sometimes just swung aside by about 1 Å, with its bonds whole. A small v is a vacancy.", "notes_with_values_in_HSE06_unless_they_name_another_method": ["Some of these results are doubtful; see the notes after them."], "band_gap_eV": {"HSE06": 7.82, "DD-r²SCAN": 10.58, "HISS": 8.97, "r²SCAN": 6.61}, "level_above_valence_band_eV": {"HSE06": 1.01, "DD-r²SCAN": 2.5, "HISS": 1.49, "r²SCAN": 0.3}, "distance_between_the_minima_u½Å": {"HSE06": 2.81, "DD-r²SCAN": 3.02, "HISS": 3.0, "r²SCAN": 2.62}, "longest_move_of_an_atom_Å": {"HSE06": 0.21, "DD-r²SCAN": 0.21, "HISS": 0.22, "r²SCAN": 0.2}, "part_of_each_relaxation_energy_from_ions_beyond_the_cell_eV": 0.33, "states": [{"charge": 2, "net_spin_μB": 1, "structure_in_HSE06": "One C lies between the sites, with 1 O at 1.18 Å, 1 Si at 2.00 Å and 1 As at 2.21 Å. One As lies between the sites, with 2 O at 1.73 to 1.74 Å and 1 C at 2.21 Å. A 4-fold site of Si is empty, 1.37 Å from the C and 1.39 Å from the As. A 2-fold site of O is empty, 1.06 Å from the C and 1.69 Å from the As. The two empty sites are 1.62 Å apart. Those two atoms are 2.21 Å apart.", "relaxation_energy_eV": {"HSE06": 1.18, "DD-r²SCAN": 1.34, "HISS": 1.3, "r²SCAN": 1.02}, "phonon_energy_meV": {"HSE06": 30, "DD-r²SCAN": 30, "HISS": 29, "r²SCAN": 29}, "Huang_Rhys_factor": {"HSE06": 32.0, "DD-r²SCAN": 37.0, "HISS": 35.0, "r²SCAN": 26.0}}, {"charge": 1, "net_spin_μB": 0, "structure_in_HSE06": "One C lies 0.98 Å from a 2-fold site of O, with 1 O at 1.24 Å, 1 Si at 1.94 Å and 1 As at 2.00 Å. One As lies between the sites, with 2 O at 1.77 Å and 1 C at 2.00 Å. A 4-fold site of Si is empty, 1.27 Å from the C and 1.35 Å from the As. Those two atoms are 2.00 Å apart.", "relaxation_energy_eV": {"HSE06": 1.5, "DD-r²SCAN": 1.66, "HISS": 1.64, "r²SCAN": 1.35}, "phonon_energy_meV": {"HSE06": 38, "DD-r²SCAN": 38, "HISS": 38, "r²SCAN": 38}, "Huang_Rhys_factor": {"HSE06": 33.0, "DD-r²SCAN": 38.0, "HISS": 37.0, "r²SCAN": 30.0}}], "electron_capture": {"reaction": "As_Si–C_O(+2) + e⁻ → As_Si–C_O(+1)", "centre": "attractive", "energy_released_eV": {"HSE06": 6.82, "DD-r²SCAN": 8.08, "HISS": 7.48, "r²SCAN": 6.31}, "barrier_rests_on_an_extended_curve_in": "r²SCAN", "barrier_on_the_curves_eV": {"HSE06": "over 2.5", "DD-r²SCAN": "over 2.5", "HISS": "over 2.5", "r²SCAN": "over 2.5"}, "Marcus's_barrier_eV": {"HSE06": "over 2.5", "DD-r²SCAN": "over 2.5", "HISS": "over 2.5", "r²SCAN": "over 2.5"}, "emitted_light_eV": {"HSE06": 5.32, "DD-r²SCAN": 6.42, "HISS": 5.84, "r²SCAN": 4.96}, "its_width_at_0_K_eV": {"HSE06": 0.68, "DD-r²SCAN": 0.7, "HISS": 0.7, "r²SCAN": 0.66}, "absorbed_light_that_frees_the_carrier_eV": {"DD-r²SCAN": 9.42, "HISS": 8.78}, "doubts_on_the_cross_section": "In HSE06 the capture releases over three times its relaxation energy, where one vibration gives far too little, and other routes usually take over. An attractive centre often captures much faster through its hydrogen-like states.", "direct_multiphonon_cross_section_at_300_K_cm²": {"HSE06": "under 1e-24", "DD-r²SCAN": "under 1e-24", "HISS": "under 1e-24", "r²SCAN": "under 1e-24"}, "in_HSE06": {"coupling_eV_per_u½Å": 0.02, "coupling_taken_at": "As_Si–C_O(+1)", "Sommerfeld_factor_at_300_K": 51.0}}, "hole_capture": {"reaction": "As_Si–C_O(+1) + h⁺ → As_Si–C_O(+2)", "centre": "repulsive", "energy_released_eV": {"HSE06": 1.01, "DD-r²SCAN": 2.5, "HISS": 1.49, "r²SCAN": 0.3}, "barrier_on_the_curves_eV": {"HSE06": 0.01, "HISS": 0.01}, "Marcus's_barrier_eV": {"HSE06": 0.02, "DD-r²SCAN": 0.17, "HISS": 0.0, "r²SCAN": 0.17}, "emitted_light_eV": {"DD-r²SCAN": 1.16, "HISS": 0.2}, "its_width_at_0_K_eV": {"DD-r²SCAN": 0.61}, "absorbed_light_that_frees_the_carrier_eV": {"HSE06": 2.51, "DD-r²SCAN": 4.16, "HISS": 3.13, "r²SCAN": 1.65}, "doubts_on_the_cross_section": "A point charge overstates the repulsion of so heavy or weakly screened a carrier.", "direct_multiphonon_cross_section_at_300_K_cm²": {"HSE06": 4e-24, "DD-r²SCAN": "under 1e-24", "HISS": 4.4e-24, "r²SCAN": "under 1e-24"}, "in_HSE06": {"coupling_eV_per_u½Å": 0.018, "coupling_taken_at": "As_Si–C_O(+2)", "Sommerfeld_factor_at_300_K": 4.2e-10, "coefficient_at_300_K_cm³_per_s": 2.3e-17, "cross_section_cm²": {"150 K": "under 1e-24", "450 K": 7.4e-23}, "its_activation_energy_near_300_K_eV": 0.2}}, "agreement_between_methods": {"the_level_lies": {"in the gap's lower half": "HSE06, DD-r²SCAN, HISS and r²SCAN"}, "the_lower_barrier_on_the_curves_is": {"the hole's": "HSE06, DD-r²SCAN, HISS and r²SCAN"}, "the_electron's_capture_is": {"inverted": "HSE06, DD-r²SCAN, HISS and r²SCAN"}, "the_hole's_capture_is": {"not inverted": "HSE06 and r²SCAN", "inverted": "DD-r²SCAN and HISS"}, "range_of_λ_among_the_hybrids_as_percent_of_its_mean": 11}, "atoms_in_HSE06": {"orbital_that_takes_the_carrier": "By Löwdin's projections at x = 0.5 and one k-point, which can make like atoms differ, it has 30% on As1 (mostly p), 24% on C1 (mostly p), 16% on O1 (mostly p) and 7% on O2 (mostly p), and 0% on the half of the atoms that is furthest from the defect.", "bonds_and_near_distances_that_change_most_Å_from_+2_to_+1": ["O1–Si2 1.953 → 1.739", "C1–As1 2.212 → 1.999", "Si1–C1 2.004 → 1.943", "O1–C1 1.184 → 1.244", "O2–As1 1.731 → 1.771", "O3–As1 1.738 → 1.766"], "columns": "atom | place at x = 0, in Å from the defect's middle | move to x = 1, in Å | moments at x = 0 and 1, in μB | Bader charges likewise", "nearest_atoms": ["C1 | -0.75 0.67 -0.02 | 0.07 -0.12 -0.03 | 0.28 0.00 | 0.57 0.12", "As1 | 0.79 -0.91 -0.09 | -0.06 0.05 0.04 | 0.24 0.00 | 1.79 1.66", "O1 | -0.56 1.46 -0.88 | 0.01 -0.04 -0.06 | 0.19 0.00 | -1.24 -1.35", "O2 | 2.02 0.28 0.20 | -0.06 0.08 0.11 | 0.06 0.00 | -1.40 -1.44", "O3 | 0.65 -0.81 -1.82 | 0.08 0.02 0.01 | 0.02 0.00 | -1.42 -1.44", "Si1 | -2.25 0.36 1.28 | 0.07 0.05 -0.10 | 0.06 0.00 | 3.27 3.26", "O4 | 2.37 -2.51 -1.21 | 0.17 -0.03 -0.12 | 0.03 0.00 | -1.64 -1.67", "Si2 | -1.22 2.46 -2.43 | 0.07 -0.10 0.15 | 0.01 0.00 | 3.32 3.35"]}, "curves_in_HSE06": {"columns": "x | Q in u½Å | the cell's energy in eV above its own minimum, of As_Si–C_O(+2) | of As_Si–C_O(+1). Brackets mark a point that the curve leaves out, as one charge's electrons are changing their state there or before it, and a dash one that wasn't obtained.", "points": ["-1.76 | -4.94 | 2.610 | 7.580", "-1.30 | -3.65 | 1.407 | 5.445", "-0.85 | -2.40 | 0.602 | 3.662", "-0.41 | -1.15 | 0.139 | 2.211", "0.00 | 0.00 | 0.000 | 1.166", "0.25 | 0.70 | 0.052 | 0.678", "0.50 | 1.40 | 0.208 | 0.313", "0.75 | 2.11 | 0.473 | 0.081", "1.00 | 2.81 | 0.852 | 0.000", "1.33 | 3.74 | 1.539 | 0.159", "1.64 | 4.60 | (2.323) | 0.623", "1.93 | 5.43 | – | 1.427", "2.23 | 6.25 | – | 2.632"]}, "host_crystal": {"primitive_cell_Å": ["4.9192 0.0000 0.0000", "-2.4596 4.2602 0.0000", "0.0000 0.0000 5.4160"], "supercell_matrix": [[-2, 1, 0], [-2, -3, 0], [2, 1, 2]], "nearest_image_Å": 13, "means_over_directions_in_r²SCAN": {"optical_permittivity": 2.4, "static_permittivity": 4.5, "mean_longitudinal_optical_phonon_meV": 124}, "masses_of_one_band_and_valley_in_HSE06": {"electron": {"density_of_states": 0.49, "harmonic_mean": 0.49}, "hole": {"density_of_states": 4.2, "harmonic_mean": 3.0}}}, "notes_on_the_results": {"notes_with_values_in_HSE06_unless_they_name_another_method": ["In As_Si–C_O(+2), C has left its site.", "In As_Si–C_O(+2), As has left its site.", "The search for starts, in HSE06 or r²SCAN, met a state well under its own lowest As_Si–C_O(+2), at this charge or another, in which the host had rearranged further or another defect had formed. That state wasn't taken as a start.", "In As_Si–C_O(+1), As has left its site.", "The search for starts, in HSE06 or r²SCAN, met a state well under its own lowest As_Si–C_O(+1), at this charge or another, in which the host had rearranged further or another defect had formed. That state wasn't taken as a start.", "A level that involves a strongly relaxed state can depend on the cell. "]}, "run_times": ["HSE06 relaxation and search for lower electronic states in our DFT code, 3 runs (144 atoms): 18 to 26 s each on one H100.", "HSE06 in our DFT code: both charges' relaxations, the points of both curves, and the searches for lower electronic states (144 atoms): 121 s on one H100.", "HSE06 relaxation of the perfect supercell, and band edges in the primitive cell, in our DFT code (144 atoms): 15 s on one H200.", "HSE06 electron–phonon couplings with the band edges in our DFT code (144 atoms): 110 s on one H100.", "DD-r²SCAN in our DFT code: both charges' relaxations, the points of both curves, and the searches for lower electronic states (144 atoms): 236 s on one H100.", "DD-r²SCAN relaxation of the perfect supercell, and band edges in the primitive cell, in our DFT code (144 atoms): 14 s on one H200.", "HISS in our DFT code: both charges' relaxations, the points of both curves, and the searches for lower electronic states (144 atoms): 232 s on one H100.", "HISS relaxation of the perfect supercell, and band edges in the primitive cell, in our DFT code (144 atoms): 24 s on one H200.", "r²SCAN in our DFT code: both charges' relaxations, the points of both curves, and the searches for lower electronic states (144 atoms): 592 s on 32 vCPUs (AMD EPYC 9755).", "r²SCAN relaxation of the perfect supercell, and band edges in the primitive cell, in our DFT code (144 atoms): 10 s on 32 vCPUs (AMD EPYC)."]}